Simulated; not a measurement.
{"formula": "Sr4FeSnO8", "space_group": "P4/mmm", "property": "plasma frequency and Fermi velocity", "method": {"name": "r²SCAN+U (U = 2.5 eV on Fe)", "program": "The DFT code and BoltzTraP2 26.3.1", "known_error": "In our tests on 28 metals, its plasma frequencies missed the measured ones by 13% in the median and were mostly too high, most of all in the magnets Fe and FeSn, at 1.7 and 2.6 times the measured."}, "notes": ["BoltzTraP2 interpolated the bands from 270 irreducible k-points. The sums over the Fermi surface are at 300 K, without spin–orbit coupling. The plasma frequency is Drude's, unscreened. All electrons are taken to have one mean free path λ, which isn't calculated. Correlations that make electrons heavier are left out.", "These figures depend on the U, and this method can leave a real Mott insulator metallic.", "These are the figures of the magnetic order that is given, and can change much with that order.", "The remaining notes are on the crystal's structure and ground state.", "r²SCAN+U can choose the wrong magnetic order, or give one to a crystal that really has none."], "caution": "Some of these results are doubtful; see the notes after them.", "structure": {"cell": {"a": 3.973, "c": 12.486}, "sites": [["Sr", "2g", 0, 0, 0.3483], ["Sr", "2h", 0.5, 0.5, 0.1374], ["Fe", "1a", 0, 0, 0], ["Sn", "1d", 0.5, 0.5, 0.5], ["O", "2e", 0, 0.5, 0.5], ["O", "2f", 0, 0.5, 0], ["O", "2g", 0, 0, 0.153], ["O", "2h", 0.5, 0.5, 0.3332]], "relaxed_in": "r²SCAN+U (U = 2.5 eV on Fe)", "starting_structure": "a calculated one, made by putting other elements into a structure from the Materials Project or the Crystallography Open Database and relaxing it with the learned potential PET-OMat"}, "values": {"plasma_frequency_eV": 1.59, "rms_fermi_velocity_1e5_m_per_s": 5.69, "resistivity_times_mean_free_path_1e-16_ohm_m2": 114, "lowest_plasma_frequency_eV": 0.02, "highest_plasma_frequency_eV": 1.94, "resistivity_times_mean_free_path_along_best_axis_1e-16_ohm_m2": 76.1, "resistivity_times_mean_free_path_along_worst_axis_1e-16_ohm_m2": null, "spin_polarisation_of_current_percent": 100}, "ground_state": {"method": "r²SCAN+U", "program": "dft", "energy_above_hull_meV_per_atom": 17, "magnetic_order": "ferromagnetic", "kind_of_order_is_decided_in_this_method": false}, "notes_on_the_results": {"notes": ["The plasma frequency is 1.94 eV in the ab plane and 0.02 along c, with a root mean square of 1.59.", "The resistivity times λ is 76.1 × 10⁻¹⁶ Ω m² in the ab plane and over 100000 along c, with a harmonic mean of 114. A product of over 999 isn't given as a value, since it is only rough, and the k-mesh's noise can make it far too low.", "The mean plasma frequency is 1.59 eV for the majority spin and 0.00 eV for the minority spin, which add in squares. In these sums the two spins have 0.04 and 0.00 states per eV and atom. With one relaxation time, the current's spin polarisation is 100%, in favour of the majority spin.", "A plasma frequency under 0.2 eV may be mostly the k-mesh's noise.", "The remaining notes are on the crystal's structure and ground state.", "The magnetic order is undecided, since the lowest states are too close to rank with confidence.", "The Fe ions lie on a symmetry axis and, by a rough count from the net moment, may have their d level partly filled, and no run started from a Jahn–Teller distortion that alternates from ion to ion. So r²SCAN+U could have missed a gap that needs such a distortion, or an order of the orbitals or charges.", "The crystal comes out as a metal with its U, which suits insulators: a U favours moments, and an order of charges or orbitals that would open a gap can be missed."]}, "run_times": {"this_property": ["r²SCAN+U single point with band energies, 5 runs (14 atoms, 512 k-points, spin-polarised): from 14 s (bands at 56 k-points) to 35 s (bands at 320 k-points) on 16 vCPUs (AMD EPYC), summing to 2.2 min.", "BoltzTraP2, band interpolation and Boltzmann transport, 3 runs (14 atoms, 2 bands): from 3 s (270 irreducible k-points) to 4 s (126 irreducible k-points) on 4 vCPUs (AMD EPYC), summing to 11 s.", "Together these used 37 vCPU-minutes."]}}